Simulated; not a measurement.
{"formula": "Ta2Ru5CuB2", "space_group": "P4/mbm", "property": "Bader charges", "method": {"name": "r²SCAN, with Bader's analysis of the density", "program": "our DFT code", "known_error": "In our tests on over 100 crystals, our DFT code's and VASP's mean charges of an element differed by 0.01 e in the median, and by about 0.3 e at most, in perchlorates, where our DFT code's match a calculation with all the electrons."}, "notes": ["A Bader charge is not an oxidation state: in a salt it's usually smaller, and in an alloy it also counts how the atoms share the space.", "Our own script averages the atoms' charges, and gives any maximum of the density on a bond between two like atoms of a non-metal or metalloid to those atoms.", "Electrons between the atoms, as in an electride, count as an atom's unless the density has a maximum there.", "The values leave out spin–orbit coupling."], "structure": {"cell": {"a": 9.155, "c": 3.004}, "sites": [["Ta", "4g", 0.1771, 0.6771, 0], ["Ru", "2c", 0, 0.5, 0.5], ["Ru", "8j", 0.0732, 0.2132, 0.5], ["Cu", "2a", 0, 0, 0], ["B", "4g", 0.374, 0.874, 0]], "relaxed_in": "r²SCAN", "starting_structure": "a calculated one from the Alexandria database"}, "values": {"mean_charges_e": {"Ta": 1.49, "Ru": -0.48, "Cu": -0.02, "B": -0.29}, "mean_basin_volumes_Å3": {"Ta": 12.7, "Ru": 15.1, "Cu": 10.9, "B": 7.1}}, "ground_state": {"method": "r²SCAN", "program": "our DFT code", "energy_above_hull_meV_per_atom": 27, "magnetic_order": "none"}, "run_times": {"this_property": ["Our DFT code, r²SCAN single point with Bader charges (20 atoms, 352 k-points): 34 s on 16 vCPUs (Intel Xeon)."]}}